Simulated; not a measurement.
{"formula": "Li4RhGeO6", "space_group": "C2", "property": "refractive index and optical absorption", "method": {"name": "r²SCAN by independent particles, moved to HSE06's gap, without excitons, local fields, phonons or spin–orbit coupling", "program": "dft", "known_error": "We have no test on magnets, and in our tests on 54 other crystals with direct gaps over 1.2 eV, it missed the refractive index measured below the gap by 3% on average."}, "notes": ["The onsets share the error of HSE06's gap. In our one test on a magnet of a 4d or 5d metal HSE06's gap was about 2 eV wider than the measured one, and in 44 magnetic insulators of 3d metals it missed by 0.7 eV on average.", "The remaining notes are on the crystal's structure and ground state.", "r²SCAN can choose the wrong magnetic order, or give one to a crystal that really has none."], "caution": "Some of these results are doubtful; see the notes after them.", "structure": {"cell": {"a": 5.076, "b": 8.671, "c": 5.055, "beta": 110.15}, "sites": [["Li", "2a", 0, 0, 0], ["Li", "2a", 0, 0.3198, 0], ["Li", "2a", 0, 0.6478, 0], ["Li", "2b", 0, 0.1517, 0.5], ["Rh", "2b", 0, 0.485, 0.5], ["Ge", "2b", 0, 0.8233, 0.5], ["O", "4c", 0.2224, 0.6622, 0.7273], ["O", "4c", 0.2364, 0.8315, 0.2748], ["O", "4c", 0.2415, 0.9744, 0.7302]], "relaxed_in": "r²SCAN", "starting_structure": "a calculated one from the Open Quantum Materials Database"}, "values": {"refractive_index_at_long_wavelengths": 2.3, "electronic_permittivity": 5.33, "refractive_index_at_589_nm": 2.19, "refractive_index_at_589_nm_by_polarisation": {"along b": 2.58, "at 9° from a": 1.69, "nearly perpendicular to the ab plane": 2.28}, "birefringence_at_long_wavelengths": 0.503, "birefringence_at_589_nm": 0.894, "abbe_number": null, "onset_of_direct_absorption_at_1_per_μm_eV": 1.73, "onset_above_band_gap_eV": 0.01, "onset_of_direct_absorption_at_10_per_μm_eV": 1.82, "direct_absorption_at_589_nm_per_μm": 29, "efficiency_of_an_ideal_solar_cell_0.5_μm_thick_by_direct_absorption_percent": 25.1}, "ground_state": {"method": "r²SCAN", "program": "dft", "energy_above_hull_meV_per_atom": 2, "magnetic_order": "antiferromagnetic", "kind_of_order_is_decided_in_this_method": false}, "notes_on_the_results": {"notes": ["Every transition is moved up by 1.42 eV, which makes the least direct gap 1.72 eV, as in HSE06. That is also its band gap.", "The transition across r²SCAN's least direct gap is forbidden or nearly so: its Kane energy 2|p|²/m is under 0.01 eV. No transition at that point up to 3.0 eV higher has a mean Kane energy of 1 eV. But absorption is strong just above that gap, so the transition across the least direct gap doesn't describe the edge.", "Some polarisation reaches 1 per μm at 1.72 eV, and at 2.09 eV all of them do, a spread of 0.36 eV. The first polarisation lies at 8° from a and the last at 7° from c, 84° apart.", "Up to 9 eV, the mean ε₂, smoothed by 0.1 eV, has 5 peaks, of which the lowest in energy and the most prominent are 6.6 at 2.0 eV, 2.0 at 3.5 eV, 1.8 at 4.8 eV and 7.5 at 6.4 eV.", "Light of 589 nm lies above the direct gap, so the index there is the real part of a complex one, which we haven't tested and which can change fast with the wavelength. The mean index doesn't rise from 656 nm to 486, where it is 3.03 and 1.49, so it has no Abbe number.", "The mean indices, the absorption, its onsets and the efficiency are from n and k averaged over the three principal polarisations, whose permittivities are the eigenvalues of the complex tensor. The electronic permittivity is the mean of those eigenvalues in the static limit, and so needn't be the mean index squared. At 589 nm the three polarisations have indices of 1.77, 2.22 and 2.58, and coefficients 4πk/λ of 17, 2.4 and 67 per μm. The principal polarisations aren't all linear here, so their indices differ from those of linear ones, which give the birefringence. The onsets that are given for single polarisations are for linear ones, which needn't be these. Where the polarisations differ much, a real film or powder can be far from their mean, depending on its grains' size and orientation. Strong transitions at lower photon energies push at least one polarisation's ε₁ near or below zero there. Local fields and those transitions' lifetimes would move and weaken that resonance, so the values at this wavelength are only rough.", "Sunlight (AM1.5G) offers 21.8 mA/cm² above the band gap of 1.72 eV, of which a film 500 nm thick on a mirror, with no reflection at its front, absorbs 19.2. With only the radiative loss of a perfect absorber with that gap, a film's efficiency would be 25.1%. That is as uncertain as the absorption near the edge.", "The shift exceeds the gap that it corrects, so the strength of the absorption near the edge is uncertain. Where that absorption is strong, the index is uncertain too, even at long wavelengths. In a magnet one shift for all transitions is crude, and those within an ion's own shell, which colour many such crystals, are missing.", "HSE06 can hold up moments and open a false gap in a compound of a 4d or 5d metal that is really a metal, as many ruthenates and molybdates are.", "The remaining notes are on the crystal's structure and ground state.", "The magnetic order is undecided, since the lowest states are too close to rank with confidence.", "The gap depends on the order: in r²SCAN and on the same k-points, another state, with a net moment of 1.0 μB per formula unit, has no gap.", "Without a U, the gap in r²SCAN of a compound with moments on an open d shell can be several times too narrow.", "The ground state leaves out spin–orbit coupling, which is strong on Rh, and can change or remove the moments, and with them the order and any gap."]}, "run_times": {"this_property": ["HSE06 single point with band energies (24 atoms, 32 k-points, bands at 7 k-points, spin-polarised): 27 s on 16 vCPUs (AMD EPYC).", "r²SCAN single point with independent-particle optics (24 atoms, 384 k-points, 192-point k-mesh for the optics, 144 bands, k·p interpolation between the k-points, spin-polarised): 82 s on 16 vCPUs (AMD EPYC).", "r²SCAN single point with independent-particle optics (24 atoms, 384 k-points, 1 k-point for the optics, 37 empty bands, spin-polarised): 82 s on 16 vCPUs (Intel Xeon).", "Together these used 51 vCPU-minutes."]}}